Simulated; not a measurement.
{"material": "amorphous SiO₂/largely crystalline HfO₂ with an oxide layer of P", "family": "dipole layers between amorphous silica and largely crystalline hafnia", "design": {"dopant": "P", "codopant": null, "share": 50}, "added_cations_1e14_per_cm2": {"P": 7.26}, "method": "Learned potentials made this structure. NEP89 quenched the two films, and PET-MAD relaxed them, and then, with every mass set to 25 u, melted the middle of the stack at 5000 K, held it at 3200 K for 4.5 ps, cooled it to 1400 K in 9 ps and then to 100 K, and relaxed it. r²SCAN at 500 eV (PAW, Γ point, dipole correction) then relaxed it for up to 12 steps, towards 0.12 eV/Å. Atoms tagged 0 stayed where the potentials put them, and those tagged 2 moved as one body. The undoped stacks' and crystalline oxides' values were calculated beforehand in the DFT code, with the same PAW files. A threshold shift is the vacuum step of a blank, which is the same stack with a layer of HfO₂, less this stack's. In trials with P alone, no chain of bonds joined the silica to the hafnia in 3 of 16 cells. The shift of such a cell is that of two separate faces with the oxide between them, and not of a bonded gate stack.", "check_against_measurements": "This method missed its check: for six elements, differences between mean shifts were 0.32 V off, where 0.25 was allowed and predicting no change gives 0.44. That supports a large change's direction, and not its size. The other quantities are unchecked. No measured shift was compared for P.", "limits": "There is no silicon channel, gate metal or fixed charge, and the layer was put at the interface by hand. The potentials have no explicit long-range electrostatics. PET-MAD's energies favour large dipoles more than r²SCAN's do, so it probably exaggerates differences between layers. The slab's free faces can set its gap. The melt's height is fixed by an assumed volume for each oxide, which the added thickness mostly repeats.", "note": "This is one small glass. Its step scatters from glass to glass by 0.6 to 1.2 V, depending on the layer, so only the mean of many is a prediction. A state's shares are as the DFT code divides it among the atoms, and another division would give other shares.", "zero_of_the_shifts": "The blank only adds HfO₂ to HfO₂, which should shift nothing, yet its vacuum step lies 0.26 ± 0.05 V from that of the stack with no layer, for an unknown cause. So the zero of these shifts is unsure by about that much, and those from the blank were mostly more negative than the measured ones.", "threshold_shift_of_all_cells_V": {"mean": -0.386, "standard_error": 0.126, "cells": 123, "mean_from_the_stack_with_no_layer": -0.117}, "r2SCAN": {"vacuum_step_hafnia_less_silica_eV": -1.191, "slab_gap_eV": 3.868, "highest_filled_state_shares": {"Si": 0.0, "O": 0.96, "Hf": 0.03, "P": 0.0}, "lowest_empty_state_shares": {"Si": 0.0, "O": 0.43, "Hf": 0.56, "P": 0.0}, "threshold_shift_V": -0.661, "largest_force_left_eV_per_angstrom": 0.961, "dopants": {"P": {"effective_coordination_number": 3.86, "oxygen_bond_angstrom": 1.535, "share_of_its_oxygens_on_Si": 0.07, "share_of_its_oxygens_on_Hf": 0.68}}, "Si_O_Si_bridges": 47, "oxygens_on_one_Si": 2, "O_O_bonds": 0}, "structure_from_the_learned_potentials": {"cell_angstrom": [10.5, 10.5, 30.0], "elements": "Si Si Si O O O O O Si O O O O O O O O O Si O Si O O O Si O O O O O Si O Si O O Si Si O Si Si Si O O O Si O O O Si O O Si O Si Si O O O O O O O O Si O O O Si Si O Si Si Hf O O Hf Hf O Hf O O O O O O Hf O Hf O Hf Hf O O Hf Hf O O O O Hf O O Hf O O O O Hf Hf Hf O Hf O O O O O Hf O O O O O Hf O Hf Hf O Hf O O O Hf O Hf O O O O O Hf O O O P O O O O O O P O O O P O O O O P O O O O P O O P O P P", "tags": "1010001100100101101101001010101101011000111101100110110100011001010110001221222122211212222212121222111211211122111121211121212211112222212111211111111111111111111111111111", "positions_angstrom": [[4.827, 8.238, 11.16], [5.356, 6.507, 5.732], [5.479, 1.701, 9.067], [4.18, 5.397, 5.571], [1.628, 4.806, 5.499], [1.114, 8.47, 7.666], [4.718, 2.6, 10.187], [5.306, 4.284, 12.145], [8.049, 5.33, 5.943], [6.78, 2.412, 8.396], [10.114, 1.212, 12.536], [6.089, 2.103, 5.88], [2.906, 4.525, 7.795], [2.451, 3.852, 14.566], [0.042, 10.028, 5.867], [8.664, 3.026, 11.319], [4.96, 6.873, 12.01], [6.75, 5.894, 5.138], [2.978, 5.588, 9.0], [5.626, 9.39, 11.962], [1.043, 8.726, 6.074], [5.454, 8.039, 9.673], [2.514, 9.02, 5.514], [9.442, 9.755, 8.2], [0.412, 1.725, 9.433], [4.476, 9.098, 7.418], [3.26, 8.583, 10.968], [7.927, 3.803, 6.452], [1.581, 9.874, 12.471], [8.487, 1.21, 6.649], [9.682, 4.079, 10.573], [1.494, 1.357, 10.688], [0.017, 8.71, 8.824], [0.046, 4.889, 11.707], [3.513, 2.834, 5.858], [1.175, 0.921, 12.281], [8.982, 1.411, 11.42], [0.571, 7.324, 5.413], [4.574, 1.642, 6.231], [4.758, 7.742, 8.252], [4.91, 2.76, 11.795], [9.538, 1.05, 9.952], [5.983, 0.4, 9.888], [5.875, 1.582, 12.287], [0.358, 5.767, 5.852], [0.25, 3.316, 9.603], [0.817, 9.207, 10.115], [5.62, 6.753, 7.314], [9.351, 6.058, 8.378], [1.625, 5.734, 9.866], [8.88, 5.03, 9.542], [4.083, 9.208, 5.837], [4.193, 5.266, 10.024], [1.377, 5.789, 11.477], [9.804, 0.37, 7.071], [9.679, 7.398, 9.199], [4.896, 7.964, 5.112], [0.142, 5.61, 7.473], [4.504, 1.344, 7.836], [7.898, 0.274, 11.747], [2.768, 5.322, 12.175], [0.369, 1.413, 7.776], [4.37, 0.25, 5.413], [4.303, 5.452, 11.639], [9.456, 5.36, 5.117], [1.112, 7.319, 11.937], [3.315, 7.041, 8.418], [1.703, 8.712, 11.374], [6.323, 0.252, 11.471], [8.207, 6.273, 7.264], [3.06, 4.377, 6.172], [7.349, 2.369, 6.86], [4.573, 7.016, 20.121], [9.888, 5.16, 24.831], [6.391, 7.967, 24.887], [5.536, 9.065, 17.497], [1.141, 9.118, 24.456], [9.89, 10.41, 24.832], [8.139, 3.868, 24.46], [3.154, 9.289, 20.491], [1.14, 7.648, 23.065], [1.138, 5.124, 22.873], [2.888, 5.161, 24.827], [2.967, 6.492, 21.255], [5.349, 8.91, 19.459], [2.89, 1.285, 23.357], [1.586, 7.291, 16.62], [8.142, 9.117, 24.46], [6.387, 2.718, 24.888], [6.389, 1.281, 23.362], [1.139, 3.868, 24.455], [8.137, 2.397, 23.074], [4.753, 2.424, 19.381], [2.89, 6.535, 23.357], [8.194, 7.0, 20.249], [4.648, 10.374, 22.874], [6.39, 6.874, 21.144], [2.891, 7.971, 24.882], [4.645, 5.125, 22.875], [4.64, 3.868, 24.458], [6.495, 2.332, 17.22], [2.336, 3.957, 20.628], [1.104, 2.269, 20.667], [8.14, 7.648, 23.071], [5.502, 6.82, 18.023], [8.722, 6.866, 18.065], [8.139, 5.121, 22.877], [6.396, 3.702, 19.081], [0.154, 5.972, 17.015], [4.334, 2.074, 17.057], [4.642, 7.649, 23.069], [9.887, 1.282, 23.36], [4.347, 0.356, 18.071], [0.554, 5.686, 18.827], [3.047, 7.055, 18.629], [4.88, 5.035, 19.878], [8.139, 10.372, 22.878], [8.241, 0.35, 20.175], [6.389, 5.158, 24.834], [10.378, 3.944, 20.996], [6.078, 0.202, 16.086], [0.396, 3.994, 16.628], [1.138, 10.374, 22.873], [8.451, 3.526, 21.139], [9.893, 7.97, 24.883], [4.59, 0.332, 20.189], [4.643, 9.118, 24.458], [1.137, 2.397, 23.066], [1.12, 5.719, 20.693], [7.913, 2.399, 19.522], [6.368, 0.66, 21.015], [9.773, 6.458, 21.282], [6.391, 6.532, 23.361], [4.64, 2.399, 23.068], [9.889, 6.533, 23.359], [6.39, 10.408, 24.836], [2.891, 10.411, 24.826], [9.132, 6.6, 15.73], [2.888, 2.721, 24.881], [6.327, 3.438, 21.233], [4.28, 3.58, 21.148], [3.138, 1.603, 21.22], [9.89, 2.72, 24.884], [9.656, 1.523, 21.242], [9.851, 0.336, 17.037], [8.355, 8.923, 20.14], [3.868, 1.843, 15.098], [1.204, 0.241, 20.038], [2.481, 2.733, 17.324], [7.184, 8.179, 16.496], [4.682, 6.186, 15.66], [7.086, 0.919, 16.974], [0.909, 8.142, 20.294], [3.552, 2.52, 12.631], [1.891, 9.221, 18.263], [7.995, 6.92, 16.691], [5.126, 4.334, 17.38], [7.085, 0.065, 18.258], [7.864, 4.958, 19.73], [9.608, 0.393, 18.514], [2.9, 2.554, 14.072], [7.039, 5.642, 16.58], [1.75, 1.559, 13.69], [0.427, 1.478, 16.616], [8.506, 1.08, 16.379], [5.413, 5.764, 16.842], [10.129, 9.588, 16.348], [3.725, 8.595, 16.725], [2.584, 8.0, 17.541], [0.521, 2.701, 18.782], [0.96, 2.772, 17.348], [1.717, 9.325, 19.907]]}, "structure_after_r2SCAN": {"cell_angstrom": [10.5, 10.5, 30.0], "elements": "Si Si Si O O O O O Si O O O O O O O O O Si O Si O O O Si O O O O O Si O Si O O Si Si O Si Si Si O O O Si O O O Si O O Si O Si Si O O O O O O O O Si O O O Si Si O Si Si Hf O O Hf Hf O Hf O O O O O O Hf O Hf O Hf Hf O O Hf Hf O O O O Hf O O Hf O O O O Hf Hf Hf O Hf O O O O O Hf O O O O O Hf O Hf Hf O Hf O O O Hf O Hf O O O O O Hf O O O P O O O O O O P O O O P O O O O P O O O O P O O P O P P", "tags": "1010001100100101101101001010101101011000111101100110110100011001010110001221222122211212222212121222111211211122111121211121212211112222212111211111111111111111111111111111", "positions_angstrom": [[4.885, 8.187, 11.159], [5.356, 6.507, 5.732], [5.451, 1.745, 9.051], [4.18, 5.397, 5.571], [1.628, 4.806, 5.499], [1.114, 8.47, 7.666], [4.626, 2.681, 10.075], [5.216, 4.193, 12.155], [8.049, 5.33, 5.943], [6.78, 2.412, 8.396], [9.907, 0.717, 12.347], [6.089, 2.103, 5.88], [2.906, 4.525, 7.795], [1.885, 4.022, 14.352], [0.042, 10.028, 5.867], [8.816, 3.121, 11.487], [5.17, 6.835, 11.986], [6.75, 5.894, 5.138], [2.988, 5.588, 9.01], [5.619, 9.353, 11.984], [1.043, 8.726, 6.074], [5.474, 8.049, 9.654], [2.514, 9.02, 5.514], [9.442, 9.755, 8.2], [0.255, 1.771, 9.386], [4.476, 9.098, 7.418], [3.291, 8.442, 10.988], [7.927, 3.803, 6.452], [1.764, 9.93, 12.419], [8.487, 1.21, 6.649], [9.749, 4.153, 10.623], [1.303, 1.296, 10.578], [0.017, 8.71, 8.824], [0.142, 4.923, 11.753], [3.513, 2.834, 5.858], [1.0, 0.826, 12.124], [8.83, 1.482, 11.388], [0.571, 7.324, 5.413], [4.574, 1.642, 6.231], [4.758, 7.742, 8.252], [4.541, 2.8, 11.682], [9.285, 1.215, 9.854], [5.819, 0.428, 9.912], [5.11, 1.439, 12.301], [0.358, 5.767, 5.852], [0.241, 3.365, 9.596], [0.845, 9.212, 10.103], [5.62, 6.753, 7.314], [9.351, 6.058, 8.378], [1.644, 5.756, 9.888], [8.903, 5.063, 9.584], [4.083, 9.208, 5.837], [4.193, 5.288, 10.053], [1.419, 5.889, 11.498], [9.804, 0.37, 7.071], [9.675, 7.406, 9.19], [4.896, 7.964, 5.112], [0.142, 5.61, 7.473], [4.504, 1.344, 7.836], [7.504, 0.735, 11.846], [2.832, 5.595, 12.233], [0.369, 1.413, 7.776], [4.37, 0.25, 5.413], [4.353, 5.488, 11.672], [9.456, 5.36, 5.117], [1.027, 7.397, 11.937], [3.315, 7.041, 8.418], [1.745, 8.719, 11.36], [6.001, 0.34, 11.521], [8.207, 6.273, 7.264], [3.06, 4.377, 6.172], [7.349, 2.369, 6.86], [4.254, 6.211, 19.178], [9.565, 4.284, 23.855], [6.068, 7.091, 23.91], [5.246, 8.219, 16.512], [0.818, 8.242, 23.48], [9.567, 9.534, 23.856], [7.815, 2.992, 23.484], [2.812, 8.426, 19.523], [0.817, 6.772, 22.089], [0.815, 4.248, 21.897], [2.565, 4.285, 23.851], [2.638, 5.602, 20.283], [5.006, 8.1, 18.487], [2.567, 0.409, 22.381], [1.274, 6.456, 15.649], [7.818, 8.241, 23.484], [6.063, 1.842, 23.911], [6.066, 0.405, 22.386], [0.816, 2.992, 23.479], [7.814, 1.521, 22.098], [4.403, 1.676, 18.427], [2.567, 5.658, 22.381], [7.887, 6.152, 19.314], [4.325, 9.498, 21.898], [6.074, 6.04, 20.196], [2.567, 7.095, 23.906], [4.322, 4.249, 21.899], [4.317, 2.992, 23.481], [6.089, 1.49, 16.222], [2.014, 3.058, 19.574], [0.784, 1.386, 19.718], [7.817, 6.771, 22.095], [5.202, 6.028, 17.108], [8.593, 5.965, 17.171], [7.816, 4.245, 21.901], [6.142, 2.928, 18.13], [-0.009, 4.922, 15.906], [3.906, 1.487, 16.417], [4.319, 6.773, 22.093], [9.564, 0.406, 22.384], [4.017, -0.404, 17.102], [0.426, 4.693, 17.727], [2.743, 6.231, 17.666], [4.575, 4.239, 18.952], [7.816, 9.496, 21.901], [7.887, -0.506, 19.205], [6.066, 4.282, 23.858], [10.063, 3.09, 20.056], [5.819, -0.747, 15.085], [-0.244, 2.872, 15.714], [0.815, 9.498, 21.897], [8.153, 2.64, 20.187], [9.57, 7.094, 23.907], [4.254, -0.517, 19.189], [4.32, 8.242, 23.482], [0.814, 1.521, 22.09], [0.813, 4.827, 19.65], [7.573, 1.549, 18.55], [6.01, -0.153, 20.058], [9.487, 5.604, 20.292], [6.068, 5.656, 22.385], [4.317, 1.523, 22.092], [9.566, 5.657, 22.383], [6.067, 9.532, 23.86], [2.568, 9.535, 23.85], [8.857, 5.634, 14.815], [2.564, 1.844, 23.905], [6.011, 2.614, 20.249], [3.96, 2.804, 20.195], [2.811, 0.732, 20.244], [9.567, 1.844, 23.908], [9.312, 0.656, 20.278], [9.4, -0.681, 16.072], [7.9, 8.067, 19.165], [3.617, 2.101, 14.454], [0.849, -0.638, 19.075], [1.934, 1.796, 16.521], [6.969, 7.257, 15.655], [4.592, 5.377, 14.685], [6.682, 0.085, 16.01], [0.584, 7.259, 19.266], [3.001, 2.98, 12.209], [1.58, 8.394, 17.273], [7.801, 6.015, 15.846], [4.766, 3.58, 16.518], [6.668, -0.736, 17.325], [7.582, 4.12, 18.8], [9.204, -0.676, 17.561], [2.477, 2.835, 13.698], [6.811, 4.73, 15.864], [1.369, 1.791, 13.4], [0.062, 0.386, 15.753], [8.14, 0.244, 15.498], [5.184, 4.962, 15.948], [9.59, 8.596, 15.317], [3.428, 7.748, 15.76], [2.272, 7.157, 16.563], [-0.058, 1.691, 17.908], [0.408, 1.733, 16.483], [1.386, 8.459, 18.905]]}, "run_times": ["melt and quench of 2 cells with the learned potential PET-MAD, 64 runs (172 atoms): 2,562 to 6,478 s each on 4 vCPUs (AMD EPYC, Intel Xeon).", "r²SCAN relaxation, 127 runs (172 atoms): 106 to 929 s each on 16 vCPUs (AMD EPYC, Intel Xeon).", "HSE06 single point, 4 runs (172 atoms): 365 to 768 s each on 16 vCPUs (AMD EPYC, Intel Xeon)."]}